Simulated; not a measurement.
{"formula": "La3RhIn", "space_group": "C2/m", "property": "orbital make-up of the electronic states", "method": {"name": "r²SCAN, with Löwdin's projections of the states", "program": "our DFT code", "known_error": "In our tests on 61 crystals, our DFT code and VASP agreed within 0.05 eV on a centre and 1 point on a share nine times in ten, but another choice of orbitals often changes a share by 10 to 60% of itself, and typically moves a centre by 0.1 eV, or by 0.3 for an early metal's d and 0.7 for a metal's p."}, "notes": ["Our DFT code projects the states on free atoms' orbitals, made orthogonal by Löwdin's method, and our own script averages over energy, so counts and shares are approximate.", "A shell's centre is the mean energy of the middle 80% of its filled states, over all its element's atoms, and its marks are the means around their 10% and 90% points. Its count includes its share of the bonds, so a formally empty shell has one too.", "Energies are from the Fermi level, and states are counted down to −12 eV, or −17 for La 5d, In 5s and In 5p. A shell may have gaps between its marks, so its centre is a mean and needn't be a level. Weight in a distant band can pull a mark far out, and the centre too.", "Densities of states are of both spins, and are converged to about 5%, except beside narrow peaks and in dips. Those at the Fermi level are averaged over about 0.1 eV, so beside a steep edge they take in its tail.", "The rest of the states lies in shells that aren't named, such as most elements' outer s, or in no orbital, as between the atoms. Most metals' empty p shells aren't projected on, so their neighbours' counts and shares take in part of that weight.", "The d shell of La is wide enough to take in part of the neighbours' states, so its weight in the filled states and at the Fermi level can be too high.", "The f shell of La is empty in the free atom, so its count is mixed in from other states, and its weight in the filled states and at the Fermi level depends much on the projection.", "These states are calculated without spin–orbit coupling, which would split In 5p.", "The remaining notes are on the crystal's structure and ground state.", "r²SCAN can give a metal moments that are too large, or that the real one lacks, and can choose the wrong order."], "caution": "The crystal's structure or ground state is in some doubt; see the notes after the results.", "values": {"filled_shells": {"La 5d": {"electrons_per_atom": 2.1, "centre_eV": -1.6, "lower_mark_eV": -3.9, "upper_mark_eV": -0.3}, "La 4f": {"electrons_per_atom": 0.2, "centre_eV": -1.57, "lower_mark_eV": -3.3, "upper_mark_eV": -0.2}, "Rh 4d": {"electrons_per_atom": 8.3, "centre_eV": -2.69, "lower_mark_eV": -3.5, "upper_mark_eV": -1.7}, "In 5s": {"electrons_per_atom": 1.2, "centre_eV": -5.32, "lower_mark_eV": -6.3, "upper_mark_eV": -3.4}, "In 5p": {"electrons_per_atom": 2.1, "centre_eV": -1.31, "lower_mark_eV": -3.4, "upper_mark_eV": -0.4}}, "states_at_the_fermi_level_per_eV_per_atom": 0.87, "mean_states_per_eV_per_atom_in_ranges_from_the_fermi_level": {"−1.5 to 0 eV": 0.83, "−0.3 to 0 eV": 0.73, "0 to 0.3 eV": 1.06, "0 to 1.5 eV": 1.24}, "shares_at_the_fermi_level_percent": {"La 5d": 62, "In 5p": 14, "La 4f": 7, "Rh 4d": 4, "In 5s": 1, "the rest": 12}, "states_at_the_fermi_level_per_eV_per_atom_of_its_element": {"La 5d": 0.91, "La 4f": 0.095, "Rh 4d": 0.18, "In 5s": 0.047, "In 5p": 0.6}}, "structure": {"cell": {"a": 16.056, "b": 4.255, "c": 10.927, "beta": 123.03}, "sites": [["La", "4i", 0.097, 0, 0.4551], ["La", "4i", 0.3337, 0, 0.1902], ["La", "4i", 0.3607, 0, 0.7848], ["Rh", "4i", 0.2695, 0, 0.4161], ["In", "4i", 0.0656, 0, 0.9278]], "relaxed_in": "r²SCAN", "starting_structure": "a calculated one from the Alexandria database"}, "ground_state": {"method": "r²SCAN", "program": "our DFT code", "energy_above_hull_meV_per_atom": 74, "magnetic_order": "antiferromagnetic"}, "notes_on_the_results": {"notes": ["Within 1.5 eV of the Fermi level the density of states, per eV and atom and averaged over about 0.1 eV, is highest (1.45) at +1.30 eV. Within 1.5 eV of the Fermi level it is lowest (0.67) at −1.30 eV.", "The remaining notes are on the crystal's structure and ground state.", "Against the structure on which the magnetic orders were first compared, the lowest one's relaxation strains the crystal by up to 1.4%."]}, "run_times": {"this_property": ["Our DFT code, r²SCAN single point with density of states (20 atoms, 243 k-points, 1,280-point k-mesh for the density of states, spin-polarised): 15 min on 16 vCPUs (AMD EPYC).", "Our DFT code, r²SCAN single point with density of states (20 atoms, 243 k-points, 1,280-point k-mesh for the density of states, spin-polarised): 24 min on 32 vCPUs (AMD EPYC).", "Together these used 17 vCPU-hours."]}}